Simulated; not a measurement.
{"formula": "Ti2Pt2Cu", "space_group": "P4/mbm", "property": "plasma frequency and Fermi velocity", "method": {"name": "r²SCAN", "program": "The DFT code and BoltzTraP2 26.3.1", "known_error": "In our tests on 28 metals, its plasma frequencies missed the measured ones by 13% in the median and were mostly too high, most of all in the magnets Fe and FeSn, at 1.7 and 2.6 times the measured."}, "notes": ["BoltzTraP2 interpolated the bands from 140 irreducible k-points. The sums over the Fermi surface are at 300 K, without spin–orbit coupling. The plasma frequency is Drude's, unscreened. All electrons are taken to have one mean free path λ, which isn't calculated. Correlations that make electrons heavier are left out."], "structure": {"cell": {"a": 7.318, "c": 2.968}, "sites": [["Ti", "4g", 0.1654, 0.6654, 0], ["Pt", "4h", 0.3643, 0.8643, 0.5], ["Cu", "2b", 0, 0, 0.5]], "relaxed_in": "r²SCAN", "starting_structure": "a calculated one from the Alexandria database"}, "values": {"plasma_frequency_eV": 3.63, "rms_fermi_velocity_1e5_m_per_s": 3.59, "resistivity_times_mean_free_path_1e-16_ohm_m2": 14.9, "lowest_plasma_frequency_eV": 3.04, "highest_plasma_frequency_eV": 4.58, "resistivity_times_mean_free_path_along_best_axis_1e-16_ohm_m2": 9.56, "resistivity_times_mean_free_path_along_worst_axis_1e-16_ohm_m2": 20.6}, "ground_state": {"method": "r²SCAN", "program": "dft", "energy_above_hull_meV_per_atom": 145, "magnetic_order": "none"}, "notes_on_the_results": {"notes": ["The plasma frequency is 3.04 eV in the ab plane and 4.58 along c, with a root mean square of 3.63. On their own k-mesh, these sums have 0.62 states per eV and atom at the Fermi level.", "The resistivity times λ is 20.6 × 10⁻¹⁶ Ω m² in the ab plane and 9.56 along c, with a harmonic mean of 14.9."]}, "run_times": {"this_property": ["r²SCAN single point with band energies (10 atoms, 288 k-points, bands at 60 k-points): 42 s on 4 vCPUs (Intel Xeon).", "r²SCAN single point with band energies, 2 runs (10 atoms, 288 k-points): 10 s (bands at 140 k-points) and 16 s (bands at 320 k-points) on 16 vCPUs (Intel Xeon).", "BoltzTraP2, band interpolation and Boltzmann transport, 2 runs (10 atoms, 8 bands): 3 s (60 irreducible k-points) and 3 s (140 irreducible k-points) on 4 vCPUs (AMD EPYC).", "Together these used 10 vCPU-minutes."]}}